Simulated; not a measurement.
{"formula": "Sc2AlSnC", "space_group": "P4/mmm", "property": "electric field gradients and quadrupole couplings", "method": {"name": "r²SCAN", "program": "dft", "known_error": "In our tests on 74 crystals, 83 quadrupole couplings of various elements lay typically 10% from the measured ones, and within 25% four times in five, though small ones can be far off."}, "notes": ["The gradients are for atoms at rest. Vzz is the tensor's principal value of largest size. A coupling is the size of eQVzz/h, for the isotope's tabulated quadrupole moment Q (Stone, IAEA, INDC(NDS)-0833, 2021).", "Spin–orbit coupling is left out, which can move the gradients at and beside Sn. In our tests it moved some heavy elements' by next to nothing, and Bi's in Bi₂Se₃ by over half."], "caution": "Some of these results are doubtful; see the notes after them.", "values": {"sites": {"Sc": {"Vzz_1e21_V_per_m2": -8.69, "asymmetry": 0.12, "isotope": "45Sc", "quadrupole_coupling_size_MHz": 46.2, "highest_NQR_line_MHz": 9.89}, "Al": {"Vzz_1e21_V_per_m2": -4.93, "asymmetry": 0.0, "Vzz_axis": "along c (towards a neighbouring C)", "isotope": "27Al", "quadrupole_coupling_size_MHz": 17.5, "highest_NQR_line_MHz": 5.24}, "Sn": {"Vzz_1e21_V_per_m2": -13.5, "asymmetry": 0.0}, "C": {"Vzz_1e21_V_per_m2": 1.89, "asymmetry": 0.0}}}, "structure": {"cell": {"a": 4.6, "c": 4.032}, "sites": [["Sc", "2e", 0, 0.5, 0.5], ["Al", "1a", 0, 0, 0], ["Sn", "1c", 0.5, 0.5, 0], ["C", "1b", 0, 0, 0.5]], "relaxed_in": "r²SCAN", "starting_structure": "a calculated one from the Alexandria database"}, "ground_state": {"method": "r²SCAN", "program": "dft", "energy_above_hull_meV_per_atom": 82, "magnetic_order": "none"}, "notes_on_the_results": {"notes": ["By Löwdin's projections, Al's p orbital along the axis of Vzz holds 0.64 electrons, and the two across it 0.67 each on average. These counts move charge from anions to cations, so they compare only between sites with like neighbours, and to about 0.03 electron. In our tests an imbalance of under 0.2 electron followed the gradient poorly.", "At Sc, Sn and C, a coarser mesh of k-points may change the gradient by up to a quarter, or by 0.04 × 10²¹ V/m² where it is small."]}, "run_times": {"this_property": ["r²SCAN single point with electric field gradients, 2 runs (5 atoms): 13 s (2,178 k-points) and 23 s (4,536 k-points) on 4 vCPUs (AMD EPYC).", "r²SCAN single point (5 atoms, 1,008 k-points): 7 s on 4 vCPUs (AMD EPYC).", "Together these used 2.9 vCPU-minutes."]}}